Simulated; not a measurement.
{"formula": "Hg2ZnS3", "space_group": "Cmc2_1", "property": "dielectric response", "method": {"name": "r²SCAN perturbation theory, at 0 K", "program": "dft", "known_error": "In our tests against measurements, in r²SCAN, electronic permittivities of main-group and closed-shell compounds were typically 4% too high (65 crystals), and static ones under 20 were 4% off (85, mostly measured at room temperature)."}, "notes": ["In our tests on crystals that have gaps under 1.5 eV and no Pb or Bi, the electronic permittivity was up to 40% off.", "The indices and the reflectance, at normal incidence, hold well below the gap and above the vibrations, and the polarisability is by Clausius and Mossotti's relation. A single permittivity is a mean over directions, and the single index and the reflectance follow from the mean electronic permittivity. The principal indices are listed lowest first, and the birefringence is their spread.", "Tensors have x along a and y in the plane of a and b, and a Born tensor is that of the atom at its site's listed position, with a row for each direction of the field. An element's sites are numbered in the structure's order.", "The listed frequencies are harmonic, at Γ and transverse, with each degenerate set given once. Stability away from Γ wasn't calculated.", "The static permittivity is for a cell that keeps its shape, so it leaves out any part from a piezoelectric strain.", "The values leave out spin–orbit coupling."], "caution": "Some of these results are doubtful; see the notes after them.", "values": {"static_permittivity": 15.6, "electronic_permittivity": 7.67, "ionic_permittivity": 7.9, "refractive_index": 2.77, "principal_refractive_indices": [2.751, 2.778, 2.779], "birefringence": 0.027, "reflectance_below_the_gap": 0.22, "electronic_polarisability_Å3_per_formula_unit": 23.3, "static_permittivity_tensor": [[15.1, 0, 0], [0, 15.1, 0], [0, 0, 16.4]], "electronic_permittivity_tensor": [[7.72, 0, 0], [0, 7.72, 0], [0, 0, 7.57]], "born_charges_e": [{"site": "Hg", "mean": 2.65, "tensor": [[2.62, -0.15, 0.14], [0.18, 2.62, -0.08], [-0.17, 0.11, 2.71]]}, {"site": "Zn", "mean": 2.1, "tensor": [[2.11, 0, 0], [0, 2.06, -0.17], [0, 0.21, 2.13]]}, {"site": "S1", "mean": -2.45, "tensor": [[-2.38, 0, 0], [0, -2.44, 0.02], [0, -0.04, -2.54]]}, {"site": "S2", "mean": -2.47, "tensor": [[-2.49, 0.09, 0], [0, -2.43, -0.01], [0.01, 0.02, -2.51]]}], "infrared_active_frequencies_cm-1": [28, 34, 45, 45, 50, 59, 74, 109, 113, 134, 155, 199, 211, 211, 230, 250, 258, 265, 277, 282, 300, 305, 309, 310, 312], "permittivity_that_each_adds": [0.02, 0.0, 0.31, 0.26, 0.37, 0.23, 0.67, 0.37, 0.53, 0.06, 0.07, 1.78, 1.5, 1.44, 0.04, 0.03, 0.0, 0.0, 0.03, 0.09, 0.0, 0.04, 0.05, 0.01, 0.0], "other_optical_frequencies_cm-1": [27, 36, 57, 126, 219, 253, 258, 288], "highest_polar_longitudinal_frequency_cm-1": 315}, "structure": {"cell": {"a": 12.163, "b": 7.035, "c": 6.626}, "sites": [["Hg", "8b", 0.1621, 0.1712, 0], ["Zn", "4a", 0, 0.3397, 0.4985], ["S", "4a", 0, 0.3579, 0.8524], ["S", "8b", 0.1558, 0.1774, 0.3876]], "relaxed_in": "r²SCAN", "starting_structure": "a calculated one from the Alexandria database"}, "ground_state": {"method": "r²SCAN", "program": "dft", "energy_above_hull_meV_per_atom": 27, "magnetic_order": "none"}, "notes_on_the_results": {"notes": ["The k-mesh may be coarse for the vibrations. It wasn't refined further, since a small error in their forces would change the static permittivity by under 4%.", "The least direct gap is only 0.64 eV in r²SCAN, whose gaps are usually too narrow, so the electronic permittivity and the figures that follow from it may be too large. In our tests r²SCAN's ε∞ was 7% above measurement in GaAs, but 29% in Cu₂O, whose band edge has d states.", "Of the 7.90 that the ions add to the mean permittivity, 1.78 comes from the vibration at 199 cm⁻¹ (kinetic energy 78% S and 17% Zn), 1.50 from that at 211 cm⁻¹ (72% S and 23% Zn) and 1.44 from that at 211 cm⁻¹ (74% S and 21% Zn). The lowest vibration that adds 0.1 or more is at 45 cm⁻¹ (82% Hg and 11% Zn), and adds 0.31. The polar vibrations' mean frequency, weighted by what each adds and taken over inverse squares, is 99 cm⁻¹.", "The lowest optical vibration's kinetic energy is 91% Hg, and the highest one's 97% S.", "The remaining notes are on the crystal's structure and ground state.", "Without spin–orbit coupling, a narrow gap in r²SCAN of a compound of Sb, Te, Hg or Tl can be too wide as well as too narrow."]}, "run_times": {"this_property": ["r²SCAN DFPT Γ-point phonons, permittivity and Born charges with their ground state (12 atoms, 126 k-points, further k-points of its own for the field's response): 1.8 min on 16 vCPUs (AMD EPYC)."]}}